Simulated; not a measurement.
{"formula": "Sr4IrIn", "space_group": "C2/c", "property": "relaxed structure and formation energy", "method": {"name": "r²SCAN", "program": "our DFT code", "known_error": "On alloys and other crystals with few anions or none in our tests, it missed measured formation enthalpies by 0.05 eV per atom and volumes by 1.5% on average. Its competing phases and elements may have used one too. Put on one zero, their energies agreed within 0.13 meV per atom in nine of ten, but about one magnetic run in fifty ended in another state."}, "notes": ["A learned potential took the relaxation's first steps, and DFT finished it. No distortion of lower symmetry was looked for, except any that an order of spins or orbitals brings, so the crystal may be unstable against one.", "The values with spin–orbit coupling rest on a further run, with no atom moved. All the others leave it out. In our tests on six compounds, our DFT code and VASP differed by 0.01 eV per atom on average in the coupling's effect on the formation energy.", "The hull is built from a list of measured and predicted phases of these elements, in the same method. Most of those were relaxed by a learned potential and then loosely by DFT, which in a few left the potential's cell as it was.", "In our tests the cohesive energies of 22 transition metals missed by 0.4 eV per atom on average, and a compound carries its elements' errors in proportion.", "The states at the Fermi level are averaged over about 0.1 eV.", "A label such as Sr1 counts that element's sites, in the structure's order.", "The formation energy is relative to fcc Sr (ferromagnetic in r²SCAN, unlike the real metal; the moments lower that metal by about 8 meV per Sr atom), fcc Ir and tetragonal In.", "Our list of phases has no other structure of this formula, so none was compared."], "values": {"formation_energy_eV_per_atom": -0.315, "energy_above_hull_meV_per_atom": 40, "cohesive_energy_eV_per_atom": 3.1, "band_gap_eV": 0.0, "states_at_fermi_level_per_eV_per_atom": 0.41, "unenhanced_sommerfeld_coefficient_mJ_per_K2_per_mol_of_atoms": 0.96, "density_g_per_cm3": 5.17, "volume_Å3_per_atom": 35.18, "magnetic_order": "none", "formation_energy_with_spin_orbit_eV_per_atom": -0.302, "band_gap_with_spin_orbit_eV": 0.0, "states_at_fermi_level_with_spin_orbit_per_eV_per_atom": 0.41, "dimensions_of_bonding": 3, "is_polar": false, "nearest_neighbours_Å": {"Sr–Ir": 3.03, "Sr–In": 3.49}, "neighbours": {"Sr1": "2 Ir at 3.03 and 3.05 Å (65° apart), 2 In at 3.49 and 3.52 Å and 7 Sr at 3.75 to 3.91 Å", "Sr2": "2 Ir at 3.18 and 3.24 Å, 3 In (1 at 3.53, 1 at 3.76 and 1 at 4.03 Å) and 7 Sr at 3.75 to 3.91 Å", "Ir": "8 Sr at 3.03 to 3.24 Å and 2 Ir at 3.28 Å", "In": "10 Sr at 3.49 to 4.03 Å"}, "lowest_mixture_of_other_formulas": [{"formula": "Sr28In11", "space_group": "Imm2", "share_of_atoms": 0.591, "formation_energy_eV_per_atom": -0.388, "structure_is_from": "the Materials Project"}, {"formula": "SrIr", "space_group": "P6_3/mmc", "share_of_atoms": 0.303, "formation_energy_eV_per_atom": -0.361, "structure_is_by_analogy": true}, {"formula": "Sr6Ir", "space_group": "Pnma", "share_of_atoms": 0.106, "formation_energy_eV_per_atom": -0.158, "structure_is_from": "Alexandria"}], "energy_above_that_mixture_meV_per_atom": 40}, "structure": {"cell": {"a": 9.45, "b": 14.4, "c": 6.557, "beta": 108.85}, "sites": [["Sr", "8f", 0.1098, 0.1642, 0.051], ["Sr", "8f", 0.2145, 0.4277, 0.3743], ["Ir", "4e", 0, 0.0009, 0.25], ["In", "4e", 0, 0.6332, 0.25]], "relaxed_in": "r²SCAN", "before_relaxation": {"source": "a calculated one from the Alexandria database", "space_group": "C2/c", "cell": {"a": 9.567, "b": 14.44, "c": 6.594, "beta": 110.02}, "sites": [["Sr", "8f", 0.11, 0.1651, 0.0548], ["Sr", "8f", 0.2169, 0.4275, 0.3649], ["Ir", "4e", 0, 0.0007, 0.25], ["In", "4e", 0, 0.6312, 0.25]]}}, "notes_on_the_results": {"notes": ["The relaxed crystal is itself among the listed phases, one from Alexandria.", "No lower state came from starting with parallel or opposed spins."]}, "run_times": {"relaxation_and_ground_state": ["The learned potential PET-MAD, first guess at the structure, which DFT may not use (12 atoms): 12 s on 4 vCPUs (AMD EPYC).", "Our DFT code, r²SCAN single point, 9 runs: from 8 s (12 atoms, 80 k-points, light settings) to 8.0 min (24 atoms, 40 k-points, spin-polarised, light settings) on 4 vCPUs, summing to 21 min.", "Our DFT code, r²SCAN relaxation (12 atoms, 96 k-points, 6 steps): 37 s on 4 vCPUs (AMD EPYC 9R45).", "Our DFT code, r²SCAN relaxation (12 atoms, 216 k-points, 4 steps): 4 s on one H100 GPU.", "Our DFT code, r²SCAN single point with band energies (12 atoms, 120 k-points, bands at 172 k-points): 63 s on 4 vCPUs (AMD EPYC 9R14).", "Our DFT code, r²SCAN single point with density of states (12 atoms, 54 k-points, 432-point k-mesh for the density of states): 15 s on 16 vCPUs (AMD EPYC).", "Our DFT code, r²SCAN+SOC single point with density of states (12 atoms, 54 k-points, 432-point k-mesh for the density of states): 2.0 min on 16 vCPUs (AMD EPYC).", "Together these used 2.1 vCPU-hours and 4 s of an H100."]}}